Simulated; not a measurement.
{"formula": "GaS", "space_group": "R-3m", "property": "point defect", "of": {"defect": "S vacancy"}, "method": {"name": "DD-RSH-CAM supercell at one k-point, with the atoms held where r²SCAN+rVV10 left them after a search in PBEsol, and corrected for its size", "program": "VASP 6.6.1, with our DFT code for the band gap and the permittivities, and pydefect 0.10.1 for the correction", "known_error": "Seven anion vacancies' levels were 0.2 eV from measured ones on average."}, "notes": ["Charges from +2 to −4 were calculated, in a supercell of 48 atoms whose images lie 10.8 Å apart. There, at one mean-value k-point, away from Γ, VASP relaxed 22 defect structures with PBEsol, and then, with r²SCAN+rVV10, the best at each charge that the defect held. A relaxation stops, often at its first step in the second functional, once it is predicted to gain under 4 meV more in the first or 8 meV in the second, and that gain is counted. One that runs out of steps may have up to 50 meV left. The size correction (after Kumagai and Oba) uses a static permittivity of 5.4 to 9.5 by axis.", "The remaining notes are on the crystal's structure and ground state.", "A real form can lie above another if it is made at high pressure or temperature. DFT can also misrank two forms, as r²SCAN puts rutile above anatase, and hcp Co above bcc.", "The gap in r²SCAN+rVV10 is typically 20 to 30% too narrow, by our tests."], "caution": "Some of these results are doubtful; see the notes after them.", "values": {"stable_charges": null, "transition_levels": null}, "structure": {"cell": {"a": 3.588, "c": 23.256}, "sites": [["Ga", "6c", 0, 0, 0.0523], ["S", "6c", 0, 0, 0.2351]], "relaxed_in": "r²SCAN+rVV10", "starting_structure": "a calculated one from the Materials Project"}, "ground_state": {"method": "r²SCAN+rVV10", "program": "our DFT code", "energy_above_hull_meV_per_atom": 6, "magnetic_order": "none"}, "notes_on_the_results": {"notes": ["VASP then ran DD-RSH-CAM on six of the defect's structures and on the perfect cell, with the atoms held. Those are the states that were stable in r²SCAN or might become so, and the hybrid hasn't tested any other charge. The valence-band top is the perfect cell's highest level, moved by r²SCAN's step from its k-point to the true top, and the gap of 2.8 eV is DD-RSH-CAM's by our DFT code. DD-RSH-CAM's share of exact exchange falls from 100% at short range to 17% at long range, which is the inverse of the crystal's electronic permittivity, and is half way between at 0.4 Å.", "Its levels in DD-RSH-CAM aren't settled, since at a charge of +1 a carrier has a wide orbital, which in so small a cell gains up to 0.3 eV too much by exchange with itself.", "Counting from the valence-band top, the study from r²SCAN+rVV10's energies, in HSE06's gap of 2.4 eV, has (0/−1) at 1.48 eV; (−1/−2) at 1.72 eV. That puts (0/−1) 0.93 eV and (−1/−2) 0.70 eV below HSE06's conduction-band bottom.", "These further numbers aren't settled. By DD-RSH-CAM's own states, at +2, +1, 0, −1, −2 and −3, (+2/+1) lies 0.28 eV above the valence-band top, (+1/0) lies 0.34 eV above the valence-band top, (0/−1) lies 0.84 eV below the conduction-band bottom and (−1/−2) lies 0.64 eV below the conduction-band bottom. The energy of so spread a hole depends on the cell. At its one k-point, the perfect crystal's highest filled level lies 0.10 eV below the valence-band top, and the hole gains up to 0.31 eV by exchange with itself.", "The remaining notes are on the crystal's structure and ground state.", "The crystal lies 6 meV per atom above another structure of this formula, a measured one (COD 9008966) in space group P6_3/mmc."]}, "run_times": {"this_property": ["Our DFT code, r²SCAN DFPT permittivity and Born charges with their ground state (4 atoms, 242 k-points, 512-point k-mesh for the density and further k-points of its own for the field's response): 40 s on 4 vCPUs (AMD EPYC).", "Our DFT code, RPA@r²SCAN dielectric matrix at one q-point with its ground state (4 atoms, 16 k-points, 776 empty bands, 150 eV screening cutoff): 7 s on 4 vCPUs (AMD EPYC).", "Our DFT code, DD-RSH-CAM single point (4 atoms, 100 k-points): 6 s on 16 vCPUs (AMD EPYC).", "Our DFT code, DD-RSH-CAM's screened stand-in single point with band energies (4 atoms, 100 k-points, bands at 2 k-points): 14 s on 16 vCPUs (Intel Xeon).", "Our DFT code, r²SCAN single point, 2 runs (4 atoms): 3 s (100 k-points) and 9 s (512 k-points) on 4 vCPUs (Intel Xeon).", "Our DFT code, r²SCAN single point with band energies, 3 runs (4 atoms): from 3 s (100 k-points, bands at 25 k-points) to 5 s (100 k-points, bands at 94 k-points) on 4 vCPUs, summing to 11 s.", "Our DFT code, HSE06 single point with band energies (4 atoms, 100 k-points, bands at 2 k-points): 8 s on 16 vCPUs (AMD EPYC).", "Our DFT code, r²SCAN DFPT Γ-point phonons, permittivity and Born charges with their ground state (4 atoms, 242 k-points, 512-point k-mesh for the density and further k-points of its own for the field's response): 44 s on 4 vCPUs (Intel Xeon 6975P-C).", "pydefect, finite-size charge corrections, 29 runs: 1 to 3 s each on 4 vCPUs (AMD EPYC), summing to 61 s.", "Its runs, timed or not, include those on the perfect crystal, and the semilocal search for the defect's structures."]}}